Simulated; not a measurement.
{"formula": "Na11Li5Ba14N6", "space_group": "F-43m", "property": "orbital make-up of the electronic states", "method": {"name": "r²SCAN, with Löwdin's projections of the states", "program": "our DFT code", "known_error": "In our tests on 61 crystals, our DFT code and VASP agreed within 0.05 eV on a centre and 1 point on a share nine times in ten, but another choice of orbitals often changes a share by 10 to 60% of itself, and typically moves a centre by 0.1 eV, or by 0.3 for an early metal's d and 0.7 for a metal's p."}, "notes": ["Our DFT code projects the states on free atoms' orbitals, made orthogonal by Löwdin's method, and our own script averages over energy, so counts and shares are approximate.", "A shell's centre is the mean energy of the middle 80% of its filled states, over all its element's atoms, and its marks are the means around their 10% and 90% points. Its count includes its share of the bonds, so a formally empty shell has one too.", "What a shell has below the lowest energy that is counted, as in the 2s bands of N, O and F, is left out, so its count can be short.", "Energies are from the Fermi level, and states are counted down to −12 eV, or −17 for Ba 5p. A shell may have gaps between its marks, so its centre is a mean and needn't be a level. Weight in a distant band can pull a mark far out, and the centre too.", "Densities of states are of both spins, and are converged to about 5%, except beside narrow peaks and in dips. Those at the Fermi level are averaged over about 0.1 eV, so beside a steep edge they take in its tail.", "The empty d shell of Ba is projected on for the shares, and not for the counts.", "The d shell of Ba is wide enough to take in part of the neighbours' states, so its weight at the Fermi level can be too high.", "These states are calculated without spin–orbit coupling, which would split Ba 5p."], "caution": "Some of these results are doubtful; see the notes after them.", "values": {"filled_shells": {"Ba 5p": {"electrons_per_atom": 6.0, "centre_eV": -13.89, "lower_mark_eV": -14.8, "upper_mark_eV": -12.7}, "N 2p": {"electrons_per_atom": 4.7, "centre_eV": -1.88, "lower_mark_eV": -2.3, "upper_mark_eV": -1.4}}, "states_at_the_fermi_level_per_eV_per_atom": 0.46, "mean_states_per_eV_per_atom_in_ranges_from_the_fermi_level": {"−1.5 to 0 eV": 0.4, "−0.3 to 0 eV": 0.41, "0 to 0.3 eV": 0.42, "0 to 1.5 eV": 0.76}, "shares_at_the_fermi_level_percent": {"Ba 5d": 35, "N 2p": 4, "the rest": 61}, "states_at_the_fermi_level_per_eV_per_atom_of_its_element": {"Ba 5d": 0.42, "N 2p": 0.11}}, "structure": {"cell": {"a": 17.846}, "sites": [["Na", "4a", 0, 0, 0], ["Na", "16e", 0.1723, 0.1723, 0.1723], ["Na", "24g", 0.5093, 0.25, 0.25], ["Li", "4b", 0.5, 0.5, 0.5], ["Li", "16e", 0.8175, 0.8175, 0.8175], ["Ba", "16e", 0.3981, 0.3981, 0.3981], ["Ba", "16e", 0.6024, 0.6024, 0.6024], ["Ba", "24f", 0.2162, 0, 0], ["N", "24f", 0.354, 0, 0]], "relaxed_in": "r²SCAN", "starting_structure": "a calculated one from the Materials Project"}, "ground_state": {"method": "r²SCAN", "program": "our DFT code", "energy_above_hull_meV_per_atom": 31, "magnetic_order": "none"}, "notes_on_the_results": {"notes": ["Within 1.5 eV of the Fermi level the density of states, per eV and atom and averaged over about 0.1 eV, is highest (1.24) at +1.05 eV. Within 1.5 eV of the Fermi level it is lowest (0.25) at the lower end of that range.", "The rest of the states lies in shells that aren't named, such as most elements' outer s, or in no orbital, as between the atoms. At the Fermi level it is so large that the named shells are a poor description. Most metals' empty p shells aren't projected on, so their neighbours' counts and shares take in part of that weight.", "The remaining notes are on the crystal's structure and ground state.", "The crystal's relaxation moved far from the starting structure."]}, "run_times": {"this_property": ["Our DFT code, r²SCAN single point with density of states, 2 runs (36 atoms, 4×4×4 k-mesh, 7×7×7 k-mesh for the density of states): 2.1 to 2.9 min each on 16 vCPUs (AMD EPYC).", "Of these, the runs added for the analysis of the shells (methods run: r²SCAN) used 34 vCPU-minutes.", "Of these, the runs added for the analysis of the Fermi level (methods run: r²SCAN) used 46 vCPU-minutes.", "A calculation may also rest on runs that weren't added for it."]}}